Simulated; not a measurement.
{"formula": "CaAsO3", "space_group": "P1", "property": "electric field gradients and quadrupole couplings", "method": {"name": "r²SCAN", "program": "dft", "known_error": "In our tests on 74 crystals, 83 quadrupole couplings of various elements lay typically 10% from the measured ones, and within 25% four times in five, though small ones can be far off."}, "notes": ["The gradients are for atoms at rest. Vzz is the tensor's principal value of largest size. A coupling is the size of eQVzz/h, for the isotope's tabulated quadrupole moment Q (Stone, IAEA, INDC(NDS)-0833, 2021). A site's number counts its element's sites in the structure's order.", "The remaining notes are on the crystal's structure and ground state.", "The gap in r²SCAN is typically 20 to 30% too narrow, by our tests."], "caution": "Some of these results are doubtful; see the notes after them.", "values": {"sites": {"Ca1": {"Vzz_1e21_V_per_m2": 4.47, "asymmetry": 0.95, "isotope": "43Ca", "quadrupole_coupling_size_MHz": 4.41, "highest_NQR_line_MHz": 0.854}, "Ca2": {"Vzz_1e21_V_per_m2": -3.6, "asymmetry": 0.99, "isotope": "43Ca", "quadrupole_coupling_size_MHz": 3.55, "highest_NQR_line_MHz": 0.681}, "As1": {"Vzz_1e21_V_per_m2": 6.11, "asymmetry": 0.11, "Vzz_axis": "at 60° to its shortest bond (to O)", "isotope": "75As", "quadrupole_coupling_size_MHz": 45.9, "highest_NQR_line_MHz": 23.0}, "As2": {"Vzz_1e21_V_per_m2": 34.6, "asymmetry": 0.81, "Vzz_axis": "at 86° to its shortest bond (to O)", "isotope": "75As", "quadrupole_coupling_size_MHz": 260, "highest_NQR_line_MHz": 144}, "O1": {"Vzz_1e21_V_per_m2": 12.5, "asymmetry": 0.11, "isotope": "17O", "quadrupole_coupling_size_MHz": 7.76, "highest_NQR_line_MHz": 2.32}, "O2": {"Vzz_1e21_V_per_m2": 6.93, "asymmetry": 0.7, "isotope": "17O", "quadrupole_coupling_size_MHz": 4.29, "highest_NQR_line_MHz": 1.19}, "O3": {"Vzz_1e21_V_per_m2": 12.1, "asymmetry": 0.33, "isotope": "17O", "quadrupole_coupling_size_MHz": 7.48, "highest_NQR_line_MHz": 2.2}, "O4": {"Vzz_1e21_V_per_m2": 13.3, "asymmetry": 0.07, "isotope": "17O", "quadrupole_coupling_size_MHz": 8.25, "highest_NQR_line_MHz": 2.47}, "O5": {"Vzz_1e21_V_per_m2": 8.11, "asymmetry": 0.86, "isotope": "17O", "quadrupole_coupling_size_MHz": 5.02, "highest_NQR_line_MHz": 1.36}, "O6": {"Vzz_1e21_V_per_m2": 13.4, "asymmetry": 0.14, "isotope": "17O", "quadrupole_coupling_size_MHz": 8.27, "highest_NQR_line_MHz": 2.47}}}, "structure": {"cell": {"a": 5.247, "b": 5.549, "c": 6.166, "alpha": 97.09, "beta": 109.64, "gamma": 115.69}, "sites": [["Ca", "1a", 0, 0, 0], ["Ca", "1a", 0.0055, 0.5271, 0.501], ["As", "1a", 0.5275, 0.3075, 0.8396], ["As", "1a", 0.5893, 0.8176, 0.3485], ["O", "1a", 0.2029, 0.9842, 0.7242], ["O", "1a", 0.2243, 0.7757, 0.2443], ["O", "1a", 0.4936, 0.5537, 0.715], ["O", "1a", 0.5543, 0.4218, 0.126], ["O", "1a", 0.796, 0.0756, 0.2496], ["O", "1a", 0.8177, 0.2798, 0.797]], "relaxed_in": "r²SCAN", "starting_structure": "a calculated one from the Alexandria database"}, "ground_state": {"method": "r²SCAN", "program": "dft", "energy_above_hull_meV_per_atom": 116, "magnetic_order": "none"}, "notes_on_the_results": {"notes": ["By Löwdin's projections, As1's p orbital along the axis of Vzz holds 0.68 electrons, and the two across it 0.67 each on average; As2's p orbital along the axis of Vzz holds 0.62 electrons, and the two across it 0.76 each on average. These counts move charge from anions to cations, so they compare only between sites with like neighbours, and to about 0.03 electron. In our tests an imbalance of under 0.2 electron followed the gradient poorly.", "Where the asymmetry is near 1, Vzz's sign and axis say little.", "The remaining notes are on the crystal's structure and ground state.", "The crystal lies 116 meV per atom above another structure of this formula, one built by analogy with a form of MgGeO₃, in space group P-1."]}, "run_times": {"this_property": ["r²SCAN single point with electric field gradients (10 atoms, 294 k-points): 8 s on 16 vCPUs (AMD EPYC).", "r²SCAN single point (10 atoms, 294 k-points): 35 s on 16 vCPUs (Intel Xeon).", "Together these used 11 vCPU-minutes."]}}